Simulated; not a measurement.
{"series": "On fluorides and fluorinated surfaces, SnCl₂ hands one Cl to a metal atom, and leaves with one of the surface's halogen atoms", "what_changes": "the surface", "about": "These values are gathered from the members' own records, and the series may have further members that aren't given here. A pair of members is compared in the methods that have both. The methods disagree on it if two put it in opposite orders, each by more than any stated margin, and it's otherwise too close to tell if one is within that margin. Signs are counted likewise. A percentage is null where the mean size is within the margin. Agreement between methods doesn't show that they're right.", "quantities": [{"quantity": "the largest rise on the whole way from the reactants to the products, any desorption included, in eV", "methods_and_checks": [{"for": ["LiF(100)", "fluorinated monoclinic HfO₂(-111), with 18.3 F per nm²", "fluorinated wurtzite ZnO(10-10), with 11.9 F per nm²"], "about": "A model of a step in thermal atomic layer etching. Materials and reagents are varied systematically, so this pair needn't be a known or workable etch. A star marks what is bound to the surface. Each gas is the one written molecule, though some would condense or form dimers, as those of Al and Ga do strongly. Plane-wave PAW DFT on slabs in the DFT code, with no zero-point terms. A learned potential proposed the structures, r²SCAN+rVV10 converged them, and any other method is a single point on those. This sort missed our check against the temperatures at which chlorosilanes begin to exchange Cl for F on fluoride powders, which tests only an order. Over 14 cases, the path's highest point over the free reagent in r²SCAN+rVV10 put 16 of 22 like pairs (73%) in the measured order, where the mark was 75% and chance gives 50%. No other reagent or sort of surface was tested. Si(CH₃)₄, which doesn't react, lay above SiCl₄ on 5 of the 5 fluorides that have both values, where the mark was 5 of 6. No single step's measured barrier was found. RPBE has no dispersion term, so can put a state that dispersion binds, as it does a large adsorbed molecule, far too high. The methods' agreement is therefore also counted without it. A search with twice the effort and another seed led DFT to a highest saddle or a product over 0.1 eV lower in 8 of 28 repeated cases (by up to 1.19 eV), and to another sort of outcome in 3. On bare oxides alone, it found a lower one in 4 of 7. "}, {"for": ["α-cristobalite SiO₂(101) with 4.9 F per nm²"], "about": "A model of a step in thermal atomic layer etching. Materials and reagents are varied systematically, so this pair needn't be a known or workable etch. A star marks what is bound to the surface. Each gas is the one written molecule, though some would condense or form dimers, as those of Al and Ga do strongly. Plane-wave PAW DFT on slabs in the DFT code, with no zero-point terms. A learned potential proposed the structures, r²SCAN+rVV10 converged them, and any other method is a single point on those. This sort missed our check against the temperatures at which chlorosilanes begin to exchange Cl for F on fluoride powders, which tests only an order. Over 14 cases, the path's highest point over the free reagent in r²SCAN+rVV10 put 16 of 22 like pairs (73%) in the measured order, where the mark was 75% and chance gives 50%. No other reagent or sort of surface was tested. Si(CH₃)₄, which doesn't react, lay above SiCl₄ on 5 of the 5 fluorides that have both values, where the mark was 5 of 6. No single step's measured barrier was found. RPBE has no dispersion term, so can put a state that dispersion binds, as it does a large adsorbed molecule, far too high. The methods' agreement is therefore also counted without it. A value “on a cluster” is a hybrid's on the slab, corrected to the named method on a cluster that is cut from it, and so isn't independent of that hybrid's. A search with twice the effort and another seed led DFT to a highest saddle or a product over 0.1 eV lower in 8 of 28 repeated cases (by up to 1.19 eV), and to another sort of outcome in 3. On bare oxides alone, it found a lower one in 4 of 7. "}], "members": [{"member": "LiF(100)", "note": "F* + SnCl₂ → Cl* + SnFCl. Sn goes to a bridging F that isn't bonded to that Li atom. Its path ends far above the lowest product."}, {"member": "fluorinated monoclinic HfO₂(-111), with 18.3 F per nm²", "note": "F* + SnCl₂ → Cl* + SnFCl. Sn goes to a bridging F of the same Hf atom. In r²SCAN+rVV10 this path's own products lie 2.6 eV above the saddle. In r²SCAN+rVV10 another proposed path, which wasn't followed, has a saddle 0.5 eV lower. It's on the prepared surface, which can rebuild to a lower form. Its path ends far above the lowest product."}, {"member": "fluorinated wurtzite ZnO(10-10), with 11.9 F per nm²", "note": "F* + SnCl₂ → Cl* + SnFCl. Sn goes to a bridging F of the same Zn atom. The Sn–F bond is already made at the path's start, and its forming may have a barrier. It's on the prepared surface, which can rebuild to a lower form. In r²SCAN+rVV10 it is the leaving molecule's desorption (with any later settling of the surface), after the exchange, from the most strongly bound state that a separate search found, into which no path was calculated. Along the path alone it's 1.60 eV. No saddle was found on its path. Its own record lists a doubt.", "r²SCAN+rVV10": 1.81, "HSE06-D3(BJ)": 1.58, "rev-vdW-DF2": 1.36, "RPBE": 0.21, "ωB97M-V": 1.74}, {"member": "α-cristobalite SiO₂(101) with 4.9 F per nm²", "note": "F* + SnCl₂ → Cl* + SnFCl. Sn goes to a terminal F of the same Si atom.", "r²SCAN+rVV10": 1.33, "CCSD(T) on a cluster": 1.37, "HSE06-D3(BJ)": 1.35, "rev-vdW-DF2": 1.2, "RPBE": 1.43, "ωB97M-V": 1.31}], "agreement": {"margin": 0.03, "all methods but RPBE and CCSD(T) on a cluster": {"on_each_member's_sign": {"agree": 2, "disagree": 0}, "on_each_pair's_order": {"agree": 1, "disagree": 0}}, "all methods": {"on_each_member's_sign": {"agree": 2, "disagree": 0}, "on_each_pair's_order": {"agree": 0, "disagree": 1}}, "HSE06-D3(BJ) against r²SCAN+rVV10": {"on_each_member's_sign": {"agree": 2, "disagree": 0}, "on_each_pair's_order": {"agree": 1, "disagree": 0}, "mean_difference": -0.105, "mean_absolute_difference_as_percent_of_the_mean_size": 8.0, "mean_absolute_difference_in_changes_between_members_as_percent_of_their_mean_size": 52.1}, "rev-vdW-DF2 against r²SCAN+rVV10": {"on_each_member's_sign": {"agree": 2, "disagree": 0}, "on_each_pair's_order": {"agree": 1, "disagree": 0}, "mean_difference": -0.29, "mean_absolute_difference_as_percent_of_the_mean_size": 18.5, "mean_absolute_difference_in_changes_between_members_as_percent_of_their_mean_size": 66.7}, "ωB97M-V against r²SCAN+rVV10": {"on_each_member's_sign": {"agree": 2, "disagree": 0}, "on_each_pair's_order": {"agree": 1, "disagree": 0}, "mean_difference": -0.045, "mean_absolute_difference_as_percent_of_the_mean_size": 2.9, "mean_absolute_difference_in_changes_between_members_as_percent_of_their_mean_size": 10.4}, "RPBE against r²SCAN+rVV10": {"on_each_member's_sign": {"agree": 2, "disagree": 0}, "on_each_pair's_order": {"agree": 0, "disagree": 1}, "mean_difference": -0.75, "mean_absolute_difference_as_percent_of_the_mean_size": 54.1, "mean_absolute_difference_in_changes_between_members_as_percent_of_their_mean_size": 354.2}}}, {"quantity": "the adsorption energy, in eV", "methods_and_checks": [{"for": ["LiF(100)", "fluorinated monoclinic HfO₂(-111), with 18.3 F per nm²", "fluorinated wurtzite ZnO(10-10), with 11.9 F per nm²"], "about": "A model of a step in thermal atomic layer etching. Materials and reagents are varied systematically, so this pair needn't be a known or workable etch. A star marks what is bound to the surface. Each gas is the one written molecule, though some would condense or form dimers, as those of Al and Ga do strongly. Plane-wave PAW DFT on slabs in the DFT code, with no zero-point terms. A learned potential proposed the structures, r²SCAN+rVV10 converged them, and any other method is a single point on those. This sort missed our check against the temperatures at which chlorosilanes begin to exchange Cl for F on fluoride powders, which tests only an order. Over 14 cases, the path's highest point over the free reagent in r²SCAN+rVV10 put 16 of 22 like pairs (73%) in the measured order, where the mark was 75% and chance gives 50%. No other reagent or sort of surface was tested. Si(CH₃)₄, which doesn't react, lay above SiCl₄ on 5 of the 5 fluorides that have both values, where the mark was 5 of 6. No single step's measured barrier was found. RPBE has no dispersion term, so can put a state that dispersion binds, as it does a large adsorbed molecule, far too high. The methods' agreement is therefore also counted without it. A search with twice the effort and another seed led DFT to a highest saddle or a product over 0.1 eV lower in 8 of 28 repeated cases (by up to 1.19 eV), and to another sort of outcome in 3. On bare oxides alone, it found a lower one in 4 of 7. "}, {"for": ["α-cristobalite SiO₂(101) with 4.9 F per nm²"], "about": "A model of a step in thermal atomic layer etching. Materials and reagents are varied systematically, so this pair needn't be a known or workable etch. A star marks what is bound to the surface. Each gas is the one written molecule, though some would condense or form dimers, as those of Al and Ga do strongly. Plane-wave PAW DFT on slabs in the DFT code, with no zero-point terms. A learned potential proposed the structures, r²SCAN+rVV10 converged them, and any other method is a single point on those. This sort missed our check against the temperatures at which chlorosilanes begin to exchange Cl for F on fluoride powders, which tests only an order. Over 14 cases, the path's highest point over the free reagent in r²SCAN+rVV10 put 16 of 22 like pairs (73%) in the measured order, where the mark was 75% and chance gives 50%. No other reagent or sort of surface was tested. Si(CH₃)₄, which doesn't react, lay above SiCl₄ on 5 of the 5 fluorides that have both values, where the mark was 5 of 6. No single step's measured barrier was found. RPBE has no dispersion term, so can put a state that dispersion binds, as it does a large adsorbed molecule, far too high. The methods' agreement is therefore also counted without it. A value “on a cluster” is a hybrid's on the slab, corrected to the named method on a cluster that is cut from it, and so isn't independent of that hybrid's. A search with twice the effort and another seed led DFT to a highest saddle or a product over 0.1 eV lower in 8 of 28 repeated cases (by up to 1.19 eV), and to another sort of outcome in 3. On bare oxides alone, it found a lower one in 4 of 7. "}], "members": [{"member": "LiF(100)", "note": "F* + SnCl₂ → Cl* + SnFCl. The gas is bound as an adduct, by its Sn to the surface's F. Its own record lists a doubt.", "r²SCAN+rVV10": -1.05, "HSE06-D3(BJ)": -1.22, "rev-vdW-DF2": -0.82, "RPBE": -0.2, "ωB97M-V": -0.99}, {"member": "fluorinated monoclinic HfO₂(-111), with 18.3 F per nm²", "note": "F* + SnCl₂ → Cl* + SnFCl. The gas is bound as an adduct, by its Sn to the surface's F. It's on the prepared surface, which can rebuild to a lower form. Its own record lists a doubt.", "r²SCAN+rVV10": -1.15, "HSE06-D3(BJ)": -1.29, "rev-vdW-DF2": -0.86, "RPBE": 0.23, "ωB97M-V": -1.21}, {"member": "fluorinated wurtzite ZnO(10-10), with 11.9 F per nm²", "note": "F* + SnCl₂ → Cl* + SnFCl. The gas is bound as an adduct, by its Sn to the surface's F. It's on the prepared surface, which can rebuild to a lower form. Its own record lists a doubt.", "r²SCAN+rVV10": -1.49, "HSE06-D3(BJ)": -1.37, "rev-vdW-DF2": -1.1, "RPBE": 0.09, "ωB97M-V": -1.41}, {"member": "α-cristobalite SiO₂(101) with 4.9 F per nm²", "note": "F* + SnCl₂ → Cl* + SnFCl.", "r²SCAN+rVV10": -0.55, "CCSD(T) on a cluster": -0.51, "HSE06-D3(BJ)": -0.59, "rev-vdW-DF2": -0.43, "RPBE": 0.16, "ωB97M-V": -0.57}], "agreement": {"margin": 0.03, "all methods but RPBE and CCSD(T) on a cluster": {"on_each_member's_sign": {"agree": 4, "disagree": 0}, "on_each_pair's_order": {"agree": 6, "disagree": 0}}, "all methods": {"on_each_member's_sign": {"agree": 1, "disagree": 3}, "on_each_pair's_order": {"agree": 3, "disagree": 3}}, "HSE06-D3(BJ) against r²SCAN+rVV10": {"on_each_member's_sign": {"agree": 4, "disagree": 0}, "on_each_pair's_order": {"agree": 6, "disagree": 0}, "mean_difference": -0.0575, "mean_absolute_difference_as_percent_of_the_mean_size": 11.1, "mean_absolute_difference_in_changes_between_members_as_percent_of_their_mean_size": 33.2}, "rev-vdW-DF2 against r²SCAN+rVV10": {"on_each_member's_sign": {"agree": 4, "disagree": 0}, "on_each_pair's_order": {"agree": 6, "disagree": 0}, "mean_difference": 0.258, "mean_absolute_difference_as_percent_of_the_mean_size": 24.3, "mean_absolute_difference_in_changes_between_members_as_percent_of_their_mean_size": 29.8}, "ωB97M-V against r²SCAN+rVV10": {"on_each_member's_sign": {"agree": 4, "disagree": 0}, "on_each_pair's_order": {"agree": 6, "disagree": 0}, "mean_difference": 0.015, "mean_absolute_difference_as_percent_of_the_mean_size": 5.2, "mean_absolute_difference_in_changes_between_members_as_percent_of_their_mean_size": 17.1}, "RPBE against r²SCAN+rVV10": {"on_each_member's_sign": {"agree": 1, "disagree": 3}, "on_each_pair's_order": {"agree": 3, "disagree": 3}, "mean_difference": 1.13, "mean_absolute_difference_as_percent_of_the_mean_size": 106.6, "mean_absolute_difference_in_changes_between_members_as_percent_of_their_mean_size": 107.5}}}, {"quantity": "the reaction energy, in eV", "methods_and_checks": [{"for": ["LiF(100)", "fluorinated monoclinic HfO₂(-111), with 18.3 F per nm²", "fluorinated wurtzite ZnO(10-10), with 11.9 F per nm²"], "about": "A model of a step in thermal atomic layer etching. Materials and reagents are varied systematically, so this pair needn't be a known or workable etch. A star marks what is bound to the surface. Each gas is the one written molecule, though some would condense or form dimers, as those of Al and Ga do strongly. Plane-wave PAW DFT on slabs in the DFT code, with no zero-point terms. A learned potential proposed the structures, r²SCAN+rVV10 converged them, and any other method is a single point on those. This sort missed our check against the temperatures at which chlorosilanes begin to exchange Cl for F on fluoride powders, which tests only an order. Over 14 cases, the path's highest point over the free reagent in r²SCAN+rVV10 put 16 of 22 like pairs (73%) in the measured order, where the mark was 75% and chance gives 50%. No other reagent or sort of surface was tested. Si(CH₃)₄, which doesn't react, lay above SiCl₄ on 5 of the 5 fluorides that have both values, where the mark was 5 of 6. No single step's measured barrier was found. RPBE has no dispersion term, so can put a state that dispersion binds, as it does a large adsorbed molecule, far too high. The methods' agreement is therefore also counted without it. A search with twice the effort and another seed led DFT to a highest saddle or a product over 0.1 eV lower in 8 of 28 repeated cases (by up to 1.19 eV), and to another sort of outcome in 3. On bare oxides alone, it found a lower one in 4 of 7. "}, {"for": ["α-cristobalite SiO₂(101) with 4.9 F per nm²"], "about": "A model of a step in thermal atomic layer etching. Materials and reagents are varied systematically, so this pair needn't be a known or workable etch. A star marks what is bound to the surface. Each gas is the one written molecule, though some would condense or form dimers, as those of Al and Ga do strongly. Plane-wave PAW DFT on slabs in the DFT code, with no zero-point terms. A learned potential proposed the structures, r²SCAN+rVV10 converged them, and any other method is a single point on those. This sort missed our check against the temperatures at which chlorosilanes begin to exchange Cl for F on fluoride powders, which tests only an order. Over 14 cases, the path's highest point over the free reagent in r²SCAN+rVV10 put 16 of 22 like pairs (73%) in the measured order, where the mark was 75% and chance gives 50%. No other reagent or sort of surface was tested. Si(CH₃)₄, which doesn't react, lay above SiCl₄ on 5 of the 5 fluorides that have both values, where the mark was 5 of 6. No single step's measured barrier was found. RPBE has no dispersion term, so can put a state that dispersion binds, as it does a large adsorbed molecule, far too high. The methods' agreement is therefore also counted without it. A value “on a cluster” is a hybrid's on the slab, corrected to the named method on a cluster that is cut from it, and so isn't independent of that hybrid's. A search with twice the effort and another seed led DFT to a highest saddle or a product over 0.1 eV lower in 8 of 28 repeated cases (by up to 1.19 eV), and to another sort of outcome in 3. On bare oxides alone, it found a lower one in 4 of 7. "}], "members": [{"member": "LiF(100)", "note": "F* + SnCl₂ → Cl* + SnFCl. The surface after is in the lowest form that was found with the ligand on that atom, and not the path's own. Its own record lists a doubt.", "r²SCAN+rVV10": 0.54, "rev-vdW-DF2": 0.6, "RPBE": 0.68, "HSE06-D3(BJ)": 0.44, "ωB97M-V": 0.5}, {"member": "fluorinated monoclinic HfO₂(-111), with 18.3 F per nm²", "note": "F* + SnCl₂ → Cl* + SnFCl. It's on the prepared surface, which can rebuild to a lower form. The surface after is in the lowest form that was found with the ligand on that atom, and not the path's own. Its own record lists a doubt.", "r²SCAN+rVV10": 0.67, "rev-vdW-DF2": 0.65, "RPBE": 0.79, "HSE06-D3(BJ)": 0.62, "ωB97M-V": 0.63}, {"member": "fluorinated wurtzite ZnO(10-10), with 11.9 F per nm²", "note": "F* + SnCl₂ → Cl* + SnFCl. It's on the prepared surface, which can rebuild to a lower form. Its own record lists a doubt.", "r²SCAN+rVV10": -0.34, "HSE06-D3(BJ)": -0.36, "rev-vdW-DF2": -0.32, "RPBE": -0.14, "ωB97M-V": -0.33}, {"member": "α-cristobalite SiO₂(101) with 4.9 F per nm²", "note": "F* + SnCl₂ → Cl* + SnFCl.", "r²SCAN+rVV10": 0.78, "CCSD(T) on a cluster": 0.83, "HSE06-D3(BJ)": 0.76, "rev-vdW-DF2": 0.71, "RPBE": 0.75, "ωB97M-V": 0.75}], "agreement": {"margin": 0.03, "all methods but RPBE and CCSD(T) on a cluster": {"on_each_member's_sign": {"agree": 4, "disagree": 0}, "on_each_pair's_order": {"agree": 6, "disagree": 0}}, "all methods": {"on_each_member's_sign": {"agree": 4, "disagree": 0}, "on_each_pair's_order": {"agree": 5, "disagree": 1}}, "rev-vdW-DF2 against r²SCAN+rVV10": {"on_each_member's_sign": {"agree": 4, "disagree": 0}, "on_each_pair's_order": {"agree": 6, "disagree": 0}, "mean_difference": -0.0025, "mean_absolute_difference_as_percent_of_the_mean_size": 7.3, "mean_absolute_difference_in_changes_between_members_as_percent_of_their_mean_size": 12.3}, "HSE06-D3(BJ) against r²SCAN+rVV10": {"on_each_member's_sign": {"agree": 4, "disagree": 0}, "on_each_pair's_order": {"agree": 6, "disagree": 0}, "mean_difference": -0.0475, "mean_absolute_difference_as_percent_of_the_mean_size": 8.2, "mean_absolute_difference_in_changes_between_members_as_percent_of_their_mean_size": 7.7}, "ωB97M-V against r²SCAN+rVV10": {"on_each_member's_sign": {"agree": 4, "disagree": 0}, "on_each_pair's_order": {"agree": 6, "disagree": 0}, "mean_difference": -0.025, "mean_absolute_difference_as_percent_of_the_mean_size": 5.2, "mean_absolute_difference_in_changes_between_members_as_percent_of_their_mean_size": 4.6}, "RPBE against r²SCAN+rVV10": {"on_each_member's_sign": {"agree": 4, "disagree": 0}, "on_each_pair's_order": {"agree": 5, "disagree": 1}, "mean_difference": 0.107, "mean_absolute_difference_as_percent_of_the_mean_size": 21.0, "mean_absolute_difference_in_changes_between_members_as_percent_of_their_mean_size": 20.3}}}]}